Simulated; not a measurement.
{"formula": "LaOF", "space_group": "P4/nmm", "property": "point defect", "of": {"defect": "interstitial O"}, "method": {"name": "HSE06 supercell at one k-point, with the atoms held where r²SCAN left them after a search in PBEsol, and corrected for its size", "program": "VASP 6.6.1, with our DFT code for the band gap and the permittivities, and pydefect 0.10.1 for the correction", "known_error": "This sort of defect wasn't checked systematically, but donors' levels deeper than 0.1 eV were 0.3 eV from measured ones on average, and anion vacancies' 0.5 eV."}, "notes": ["Charges from +2 to −2 were calculated, in a supercell of 48 atoms whose images lie 10.0 Å apart. There, at one mean-value k-point, away from Γ, VASP relaxed 24 defect structures with PBEsol, and then, with r²SCAN, the best at each charge that the defect held. A relaxation stops, often at its first step in the second functional, once it is predicted to gain under 4 meV more in the first or 8 meV in the second, and that gain is counted. One that runs out of steps may have up to 50 meV left. The size correction (after Kumagai and Oba) uses a static permittivity of 11.1 to 15.7 by axis.", "Only its likeliest places were calculated, so a lower one may have been missed. Only the nearest neighbours are listed, so longer bonds may be left out.", "The remaining notes are on the crystal's structure and ground state.", "The gap in r²SCAN is typically 20 to 30% too narrow, by our tests."], "caution": "Some of these results are doubtful; see the notes after them.", "values": {"host_band_gap_eV": 6.36, "stable_charges": [2, 0, -2], "further_charges_may_be_stable": true, "transition_levels": [{"charges": "+2/0", "above_valence_band_eV": 1.03, "below_conduction_band_eV": 5.33}, {"charges": "0/-2", "above_valence_band_eV": 2.75, "below_conduction_band_eV": 3.61}]}, "structure": {"origin_choice": 2, "cell": {"a": 4.076, "c": 5.827}, "sites": [["La", "2c", 0.25, 0.25, 0.2156], ["O", "2a", 0.75, 0.25, 0], ["F", "2b", 0.75, 0.25, 0.5]], "relaxed_in": "r²SCAN", "starting_structure": "a calculated one from the Materials Project"}, "ground_state": {"method": "r²SCAN", "program": "our DFT code", "energy_above_hull_meV_per_atom": 0, "magnetic_order": "none"}, "notes_on_the_results": {"notes": ["VASP then ran HSE06 on five of the defect's structures and on the perfect cell, with the atoms held. Those are the states that were stable in r²SCAN or might become so, and the hybrid hasn't tested any other charge. The valence-band top is the perfect cell's highest level, moved by r²SCAN's step from its k-point to the true top, and the gap of 6.4 eV is HSE06's by our DFT code.", "As the Fermi level rises through the gap, the defect's charge goes from +2 to 0, then −2. (+2/0) lies 1.03 eV above the valence-band top and 5.33 eV below the conduction-band bottom. It takes more than one electron at once (negative U), and there the charge +1 lies 0.29 eV higher. (0/−2) lies 2.75 eV above the valence-band top and 3.61 eV below the conduction-band bottom. It takes more than one electron at once, but there the charge −1 lies 0.08 eV higher, so near that a negative U isn't shown.", "Counting from the valence-band top, the study from r²SCAN's energies, in the same gap, has (+2/0) at 0.97 eV; (0/−2) at 2.57 eV.", "At a charge of −2, it has 4 F at 2.63 Å, 6 La at 2.68 to 2.81 Å and 4 O at 2.72 Å. At a charge of 0, it has 1 O at 1.46 Å. At a charge of +2, it has 2 O at 1.46 Å.", "At a charge of +1, HSE06 leaves a force of 1.0 eV/Å, net of any in the perfect cell, on an atom of a localised state that misses being stable by 0.29 eV, so that state might gain up to some tenths of an eV by relaxing.", "Much of the conduction-band bottom lies on La, whose 4f levels r²SCAN misplaces, so the defect's levels are less sure than usual.", "HSE06 often makes so wide a gap too narrow, by a few tenths of an eV or, in the widest, by over 2 eV, so levels may lie further from one edge or both than is given, and one just inside the true gap may be missed."]}, "run_times": {"this_property": ["Our DFT code, r²SCAN single point (6 atoms, 96 k-points): 8 s on 4 vCPUs (Intel Xeon).", "Our DFT code, HSE06 single point with band energies (6 atoms, 64 k-points, bands at 4 k-points): 23 s on 16 vCPUs (AMD EPYC).", "Our DFT code, r²SCAN single point with band energies (6 atoms, 245 k-points, bands at 4 k-points): 9 s on 4 vCPUs (Intel Xeon).", "Our DFT code, r²SCAN DFPT Γ-point phonons, permittivity and Born charges with their ground state (6 atoms, 96 k-points, further k-points of its own for the field's response): 34 s on 4 vCPUs (Intel Xeon).", "pydefect, finite-size charge corrections, 23 runs: 2 to 3 s each on 4 vCPUs, summing to 54 s.", "Its runs, timed or not, include those on the perfect crystal, and the semilocal search for the defect's structures."]}}